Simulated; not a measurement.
{"formula": "TlBr3", "space_group": "R-3", "property": "refractive index and optical absorption", "method": {"name": "r²SCAN+rVV10 by independent particles, moved to HSE06's gap, without excitons, local fields, phonons or spin–orbit coupling", "program": "dft", "known_error": "In our tests on 54 crystals with direct gaps over 1.2 eV, it missed the refractive index measured below the gap by 3% on average, while Abbe numbers were about a quarter too high, and absorption near the edge was often only half the measured."}, "notes": ["Local fields would lower the index and the absorption most for light polarised perpendicular to its layers. In our tests on four layered semiconductors, that index less the one within the layers was 0.2 to 0.6 too high, so a large birefringence may be half the real one, and a small one many times too small or of the wrong sign.", "The onsets share the error of HSE06's gap. In our tests on ten halides of Tl or Pb, HSE06 without spin–orbit coupling missed the measured gap by 0.3 eV on average, either way.", "The remaining notes are on the crystal's structure and ground state.", "The gap of a halide in r²SCAN+rVV10 is typically 25 to 35% too narrow, by our tests.", "With spin–orbit coupling a gap in r²SCAN+rVV10 is usually too narrow, so it needn't be nearer the real one than the gap without."], "caution": "Some of these results are doubtful; see the notes after them.", "structure": {"cell": {"a": 6.856, "c": 18.874}, "sites": [["Tl", "6c", 0, 0, 0.166], ["Br", "18f", 0.0018, 0.342, 0.4153]], "relaxed_in": "r²SCAN+rVV10", "starting_structure": "a calculated one from the Alexandria database"}, "values": {"refractive_index_at_long_wavelengths": 2.25, "electronic_permittivity": 5.06, "refractive_index_at_589_nm": 2.47, "refractive_index_at_589_nm_by_polarisation": {"across c": 2.46, "along c": 2.5}, "birefringence_at_long_wavelengths": 0.004, "birefringence_at_589_nm": 0.037, "abbe_number": null, "onset_of_direct_absorption_at_1_per_μm_eV": 2.56, "onset_above_band_gap_eV": 0.13, "onset_of_direct_absorption_at_10_per_μm_eV": 2.85, "direct_absorption_at_589_nm_per_μm": 0, "efficiency_of_an_ideal_solar_cell_0.5_μm_thick_by_direct_absorption_percent": 10.7}, "ground_state": {"method": "r²SCAN+rVV10", "program": "dft", "energy_above_hull_meV_per_atom": 0, "magnetic_order": "none"}, "notes_on_the_results": {"notes": ["Every transition is moved up by 0.63 eV, which makes the least direct gap 2.53 eV, as in HSE06. The band gap in HSE06 is 2.44 eV, and without phonons nothing is absorbed between the two.", "The transition across r²SCAN+rVV10's least direct gap, at Γ, is allowed: its Kane energy 2|p|²/m is 1.65 eV, as a mean over polarisations (0.00 across c and 4.9 along c). Another strong transition lies only 0.09 eV higher, and isn't counted.", "The polarisations' onsets lie close together: their spread, from where one reaches 1 per μm to where all do, is 0.07 eV.", "Up to 10 eV, the mean ε₂, smoothed by 0.1 eV, has peaks of 5.3 at 3.4 eV, 5.4 at 4.6 eV, 7.0 at 7.8 eV and 4.3 at 8.8 eV.", "The mean index rises by 0.3485 from 656 to 486 nm, for an Abbe number of 4.2, which doesn't count, since the crystal absorbs at or near those wavelengths.", "Sunlight (AM1.5G) offers 7.0 mA/cm² above the band gap of 2.44 eV, of which a film 500 nm thick on a mirror, with no reflection at its front, absorbs 5.5 by direct transitions. With only the radiative loss of a perfect absorber with that gap, a film's efficiency would be 10.7%.", "Spin–orbit coupling, which is left out, narrows the least direct gap by 0.14 eV, and may move the onsets by as much."]}, "run_times": {"this_property": ["HSE06 single point with band energies (8 atoms, 50 k-points, bands at 5 k-points): 25 s on 16 vCPUs (Intel Xeon).", "r²SCAN+rVV10 single point with independent-particle optics (8 atoms, 4×4×4 k-mesh, 79 bands, k·p interpolation between the k-points): 39 s on 4 vCPUs (Intel Xeon).", "r²SCAN+rVV10 single point with independent-particle optics (8 atoms, 4×4×4 k-mesh, 1 k-point for the optics, 17 empty bands): 31 s on 4 vCPUs (Intel Xeon).", "Together these used 11 vCPU-minutes."]}}